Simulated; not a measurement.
{"formula": "Sr2PbCl6", "space_group": "P4_2/mnm", "property": "relaxed structure and formation energy", "method": {"name": "r²SCAN+rVV10", "program": "dft"}, "notes": ["A learned potential took the relaxation's first steps, and DFT finished it. No distortion of lower symmetry was looked for, except any that an order of spins or orbitals brings, so the crystal may be unstable against one.", "The values with spin–orbit coupling rest on a further run, with no atom moved. All the others leave it out. In our tests on four compounds of Pb, formation energies lay 0.12 eV per atom below measured enthalpies on average without the coupling, and 0.03 below with it.", "The hull is built from a list of measured and predicted phases of these elements, in the same method. Most of those were relaxed by a learned potential and then loosely by DFT, which in a few left the potential's cell as it was.", "Without spin–orbit coupling, which lowers free atoms of Tl, Pb, Bi and Po, the cohesive energy is too high.", "A label such as Cl1 counts that element's sites, in the structure's order.", "The formation energy is relative to fcc Sr (ferromagnetic in r²SCAN+rVV10, unlike the real metal; the moments lower that metal by about 8 meV per Sr atom), fcc Pb and Cl₂ molecules.", "Our list of phases has no other structure of this formula, so none was compared.", "Without spin–orbit coupling, the gap in r²SCAN+rVV10 of a halide of Tl or Pb is typically about 10% too narrow.", "With spin–orbit coupling a gap in r²SCAN+rVV10 is usually too narrow, so it needn't be nearer the real one than the gap without."], "values": {"formation_energy_eV_per_atom": -2.361, "energy_above_hull_meV_per_atom": 82, "cohesive_energy_eV_per_atom": 4.01, "band_gap_eV": 4.98, "gap_is_direct": true, "least_direct_gap_eV": 4.98, "density_g_per_cm3": 3.33, "volume_Å3_per_atom": 32.99, "magnetic_order": "none", "formation_energy_with_spin_orbit_eV_per_atom": -2.325, "band_gap_with_spin_orbit_eV": 4.05, "least_direct_gap_with_spin_orbit_eV": 4.05, "dimensions_of_bonding": 3, "is_polar": false, "nearest_neighbours_Å": {"Sr–Cl": 2.87, "Pb–Cl": 2.88}, "neighbours": {"Sr": "6 Cl (2 at 2.87 and 4 at 2.89 Å) [SrCl₆ octahedron, angles 79 to 101°]", "Pb": "6 Cl (2 at 2.88 and 4 at 2.89 Å) [PbCl₆ octahedron, angles 79 to 101°]", "Cl1": "1 Pb at 2.88 Å and 2 Sr at 2.89 Å", "Cl2": "2 Sr at 2.87 and 2.89 Å and 1 Pb at 2.89 Å"}, "lowest_mixture_of_other_formulas": [{"formula": "SrCl2", "space_group": "Pnma", "share_of_atoms": 0.667, "formation_energy_eV_per_atom": -2.932, "structure_is_by_analogy": true}, {"formula": "PbCl2", "space_group": "Pnma", "share_of_atoms": 0.333, "formation_energy_eV_per_atom": -1.464, "structure_is_from": "the Materials Project"}], "energy_above_that_mixture_meV_per_atom": 82}, "structure": {"cell": {"a": 6.668, "c": 13.355}, "sites": [["Sr", "4e", 0, 0, 0.3332], ["Pb", "2a", 0, 0, 0], ["Cl", "4f", 0.3049, 0.3049, 0], ["Cl", "8j", 0.3046, 0.3046, 0.333]], "relaxed_in": "r²SCAN+rVV10", "before_relaxation": {"source": "a calculated one from the Alexandria database", "space_group": "P4_2/mnm", "cell": {"a": 6.772, "c": 13.495}, "sites": [["Sr", "4e", 0, 0, 0.333], ["Pb", "2a", 0, 0, 0], ["Cl", "4f", 0.3056, 0.3056, 0], ["Cl", "8j", 0.3048, 0.3048, 0.333]]}}, "notes_on_the_results": {"notes": ["Through its 6 Cl, Sr shares edges with 1 Sr and 1 Pb, and corners with 4 Sr (Sr–Cl–Sr 130°) and 4 Pb. Through its 6 Cl, Pb shares edges with 2 Sr, and corners with 8 Sr.", "The SrCl₂ in the mixture lies 9 meV per atom below a measured form, which is in space group Fm-3m (COD 1541509).", "The relaxed crystal is itself among the listed phases, one from Alexandria.", "No moments survive from a start with parallel spins.", "The band gap is direct, at R."], "on_the_method": {"known_error": "On compounds with a large volume per atom in our tests, it missed measured formation enthalpies by 0.06 eV per atom and volumes by 1.7% on average. Its competing phases and elements may have used any of our builds. Put on one zero, their energies agreed within 0.13 meV per atom in nine of ten, but about one magnetic run in fifty ended in another state."}}, "run_times": {"relaxation_and_ground_state": ["The learned potential PET-MAD, first guess at the structure, which DFT may not use (18 atoms): 14 s on 4 vCPUs (Intel Xeon).", "r²SCAN+rVV10 single point, 3 runs (18 atoms): from 14 s (18 k-points) to 27 s (64 k-points) on 4 vCPUs (Intel Xeon), summing to 62 s.", "r²SCAN+rVV10 relaxation (18 atoms, 16 k-points, 4 steps): 7 s on 16 vCPUs (Intel Xeon).", "r²SCAN+rVV10 single point with band energies, 2 runs (18 atoms, 16 k-points): 11 s (bands at 30 k-points) and 11 s (bands at 19 k-points) on 16 vCPUs (Intel Xeon).", "r²SCAN+rVV10 single point with band energies, 2 runs (18 atoms, 16 k-points, bands at 10 k-points): 19 to 21 s each on 4 vCPUs (Intel Xeon).", "r²SCAN+rVV10+SOC single point with band energies, 2 runs (18 atoms, 18 k-points): 14 s (bands at 12 k-points) and 25 s (with a search for the band edges over many further k-points) on 16 vCPUs.", "Together these used 26 vCPU-minutes."]}}